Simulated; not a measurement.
{"film": "hydrogenated amorphous carbon (a-C:H) with 36% H", "guest": "In", "method": "Plane-wave PAW DFT in our DFT code, at Γ, in fixed periodic cells with one added atom of the guest. Many starts were proposed by a learned potential, and r²SCAN found every structure here, with a cutoff of 330 eV, coarse grids and a held total spin. Energies are single points at those structures, with a free spin and the program's search for lower electronic states, in r²SCAN, r²SCAN+rVV10 and PBEsol at 570 eV, and in HSE06 and DD-PBE0 at 510 eV. (The cutoffs are smooth, and the program's warnings quote their upper ends, 10% higher.) Another method may prefer another site, spin or path than r²SCAN's. DD-PBE0 is PBE0 with 1/ε∞ of exact exchange, here 0.27. A full shell with a wide gap was tested for a magnetic state only in r²SCAN. There is no spin–orbit coupling, and no thermal or zero-point term. A cell's highest filled and lowest empty Kohn–Sham levels are given where they lie at the guest, shifted for its images, which can put them outside the gap.", "cells": "The film is modelled by 5 periodic cells, with no surface, which were chosen from 12 for a low energy and a wide gap. Each was built from chosen groups, with no dangling bond, by Wooten, Winer and Weaire's bond switching on our own rough springs, at a chosen 1.75 g/cm³, so its chemistry is assumed, and a deposited film has more defects. The learned potential PET-MAD-S 1.6 then relaxed each, with or without a brief anneal, and kept whichever of 20 or more local disturbances lowered it, and r²SCAN+rVV10 relaxed it to zero stress. This record uses 2 of them.", "check_against_measurements": "We found no measured energy of solution or charge level to check these against. Ten ions' bonds in silica, two silicate glasses and As₂Se₃ were a mean of 3.7% from those in X-ray absorption, and mostly too long, which missed our mark of 3%. The measured ions have compensating charges nearby, which these lack, and six are in a glass of another composition.", "known_errors": "Cells scatter by a median 0.14 eV, and in 10 trials another seed's first search moved the stablest energy by a mean of 0.15 eV (each about 6% of a typical one), and at worst by 0.65 eV. In cells four times as large, 9 energies at charge +1 moved by a mean of 0.02 eV (about 1%), 16 at +2 by 0.10 eV (2%), and 10 at higher charges by 0.25 eV (5%), and at worst by 0.53 eV. About a tenth of charged sites have a potential that is centred away from the guest, and can be further off. VASP's r²SCAN, at the same structures, differed from 21 energies of solution by a mean of 0.04 eV (1.5%). A search twice as hard found a site over 0.1 eV lower for 16 of 81 charges, and ended that much higher for 3. Real films have rarer and deeper sites, and other defects, than a few small cells do, and their density may differ.", "film_alone": {"atoms_in_a_cell": {"C": 96, "H": 54}, "density_g_per_cm3": 1.75, "r²SCAN_permittivity_at_Γ_as_a_median_of_three_cells": {"static": 3.82, "optical": 3.73}, "gap_at_Γ_eV": {"r²SCAN": 2.42, "r²SCAN+rVV10": 2.41, "PBEsol": 2.22, "HSE06": 3.15, "DD-PBE0": 4.03}}, "definitions": "An energy of solution is that of moving one atom from its own crystal (tetragonal In, relaxed in each semilocal method on a dense mesh), or from the vacuum, to the lowest site found in a cell. Any electrons go to or from the middle of that method's gap. A real contact sets another Fermi level, and each eV higher adds the charge × 1 eV, so a negative energy needn't mean that the metal dissolves. A charge is the whole cell's, and needn't be the guest's oxidation state. Its images are corrected by Kumagai and Oba's scheme. Charges from 0 to +2 were tried. A learned potential relaxed over 100 starts in a cell, in its voids and its bonds, and at each charge r²SCAN relaxed the lowest few and some others. The guest replaces no atom, so a slow reaction with the film could end lower. A charge has values only if r²SCAN leaves no loose electron, hole or spin in the film in at least half of the cells, though the film's own bonds may take up or give a pair of electrons. A level under 0 or over the gap lies in a band. Two of the film's atoms count as bonded up to 0.33 Å over their covalent radii's sum, unless both are Si, Ge, B or P and they share two or more N, O or C neighbours. A bond is listed as broken or made only if their distance also changes by over 0.5 Å, and a metal's contacts with metals, Si or Ge aren't listed.", "stablest_charge_at_mid-gap": {"r²SCAN": "+1", "r²SCAN+rVV10": "+1", "PBEsol": "+1", "HSE06": "+1", "DD-PBE0": "+1"}, "its_mean_energy_of_solution_eV": {"from_its_crystal": {"r²SCAN": 1.86, "r²SCAN+rVV10": 1.69, "PBEsol": 1.86}, "from_the_free_atom": {"r²SCAN": -0.54, "r²SCAN+rVV10": -0.95, "PBEsol": -0.87, "HSE06": -0.25, "DD-PBE0": -0.25}}, "references'_moments_μB": {"the_free_atom": 1.0}, "methods_agree_on": {"the_sign_from_its_crystal": true, "the_sign_from_the_free_atom": true}, "by_charge": {"+1": {"mean_from_its_crystal_eV": {"r²SCAN": 1.86, "r²SCAN+rVV10": 1.69, "PBEsol": 1.86}, "mean_from_the_free_atom_eV": {"r²SCAN": -0.54, "r²SCAN+rVV10": -0.95, "PBEsol": -0.87, "HSE06": -0.25, "DD-PBE0": -0.25}, "r²SCAN_lowest_sites": {"cell 1": {"from_its_crystal_eV": 1.99, "charge_correction_in_that_eV": 0.45, "film's_bonds_changed": "none", "neighbours_Å": "none (the nearest is H at 2.45)", "guest's_Bader_charge_e": 0.71, "cell's_moment_μB": 0, "atoms_within_3.6_Å_of_the_guest_xyz": "H -0.19 -1.47 1.95; H -1.55 -1.12 -1.77; H -1.01 1.59 -1.88; H 0.36 -2.63 0.41; H -1.21 2.46 0.17; C -2.37 -0.13 1.49; H 2.55 -1.13 0.74; C 1.06 0.50 2.66; C -2.20 1.21 1.50; C 0.42 1.66 2.40; H 1.10 -0.23 -2.87; H 0.79 2.43 1.73; C -2.05 1.28 -1.92; H -0.48 -0.72 -3.07; C -2.27 2.21 0.39; C -0.60 -1.36 2.97; C -1.51 -0.95 -2.85; C -2.83 1.66 -0.90; H 0.49 1.52 -3.02; C 2.42 0.07 2.50; C 3.03 -0.73 1.62; C -2.08 -0.92 2.77"}, "cell 2": {"from_its_crystal_eV": 1.73, "charge_correction_in_that_eV": 0.45, "film's_bonds_changed": "none", "neighbours_Å": "C 2.77", "guest's_Bader_charge_e": 0.73, "cell's_moment_μB": 0, "atoms_within_3.6_Å_of_the_guest_xyz": "H 1.64 0.58 -2.08; H -0.56 2.41 1.15; C -2.08 -1.79 -0.34; C -2.39 -1.38 0.93; C -2.08 0.00 -2.06; H -1.34 -2.58 -0.40; H -1.21 1.12 2.60; C -0.59 3.03 0.25; H 0.99 -1.68 -2.48; H 0.64 -2.45 2.04; C -1.20 0.26 -3.03; C -1.70 -1.94 2.10; H 3.32 -0.22 0.36; C -2.60 -1.36 -1.70; C -1.33 -1.02 3.02; H 2.85 -1.96 0.11; H 3.25 1.34 -0.43; H 1.87 2.71 1.30; C 1.76 0.21 -3.11"}}}}, "charges_with_no_value": {"0": "In r²SCAN much of the spin lies in the film, away from the guest, in most or all of the cells.", "+2": "In r²SCAN a hole lies in the film, or in a new bond between its anions, in most or all of the cells."}, "notes_on_the_results": {"doubts": ["The search found the cell lower at mid-gap at charge 0, which has no value."]}, "run_times": ["the guest's starting places, by geometry alone, 2 runs: 18 s each on 4 vCPUs (Intel Xeon).", "relaxations with a learned potential, and not DFT, 12 runs (151 atoms): 4 to 42 s each on one shared H100.", "relaxations at each charge, in r²SCAN at the searches' cutoff, in our DFT code, 2 runs (151 atoms): 428 to 525 s each on 8 vCPUs (AMD EPYC, Intel Xeon).", "single points in r²SCAN, then r²SCAN+rVV10, then PBEsol, with the search for lower states, in our DFT code, 4 runs (150 to 151 atoms): 64 to 198 s each on 8 vCPUs (AMD EPYC, Intel Xeon).", "single points in HSE06, then DD-PBE0, with the search for lower states, in our DFT code, 2 runs (150 atoms): 14 s each on one H200.", "single points in HSE06, then DD-PBE0, with the search for lower states, in our DFT code, 2 runs (151 atoms): 13 to 17 s each on one H100.", "relaxations of the film with the guest taken out, in r²SCAN at the searches' cutoff, in our DFT code, 2 runs (150 atoms): 33 to 45 s each on 4 vCPUs (AMD EPYC).", "the free atom in r²SCAN, in our DFT code (1 atoms): 252 s on 8 vCPUs (AMD EPYC).", "the free atom in r²SCAN+rVV10, in our DFT code (1 atoms): 210 s on 8 vCPUs (AMD EPYC).", "the free atom in PBEsol, in our DFT code (1 atoms): 164 s on 8 vCPUs (AMD EPYC).", "the free atom in HSE06, in our DFT code (1 atoms): 143 s on 8 vCPUs (AMD EPYC).", "the free atom in DD-PBE0, in our DFT code (1 atoms): 972 s on 8 vCPUs (Intel Xeon).", "the guest's own crystal, relaxed in r²SCAN, in our DFT code (1 atoms): 46 s on 8 vCPUs (AMD EPYC).", "the guest's own crystal, relaxed in r²SCAN+rVV10, in our DFT code (1 atoms): 32 s on 8 vCPUs (AMD EPYC).", "the guest's own crystal, relaxed in PBEsol, in our DFT code (1 atoms): 26 s on 8 vCPUs (AMD EPYC)."]}